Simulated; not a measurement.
{"property": "hyperfine couplings of a paramagnetic defect, as ESR and ENDOR would see them", "host": "wurtzite ZnO", "formula": "ZnO", "defect": "Cr on a site of Zn", "symbol": "Cr_Zn", "charge": 1, "spin_S": "3/2", "method": "Every coupling is calculated by DFT, and not measured, in the plane-wave PAW program VASP 6.6.1 (a patched build), with the tensors as in Szász, Hornos, Marsman and Gali (Phys. Rev. B 88, 075202). Each is under its method's name: the screened hybrid HSE06; DD-PBE0, an unscreened hybrid with a share of 1/ε∞ = 0.229 of exact exchange (with ε∞ from r²SCAN in our DFT code); the meta-GGA r²SCAN; or the GGA PBEsol. With less exact exchange a trapped carrier tends to spread further. The cell has 140 sites, on r²SCAN's lattice from our DFT code, with one mean-value k-point, a cutoff of 400 eV and the PAW files Cr_pv, O and Zn_GW. The starting structure and the spin came from an earlier search over sites, shapes and spins, in r²SCAN and HSE06 in our DFT code. HSE06 relaxed it at that spin, aiming at forces under 0.05 eV/Å. Each method was then made self-consistent at that one structure and spin, from HSE06's orbitals. To show the one k-point's error, which is probably smaller in the hybrids, PBEsol was also run on a 2×2×2 Monkhorst–Pack mesh. The contact term includes VASP's perturbative term for the core's polarisation at Cr and O, which VASP finds with a GGA's potential in every method. It leaves out the frozen core's polarisation at Zn. No zero-field splitting is given, since this method can't give one for spins on heavier atoms or on separate anions. The calculation is scalar-relativistic, with no spin–orbit coupling, and so has no g shift and no orbital term. It has no vibrations either. Nuclear spins, moments and abundances are from EasySpin's table, after Stone (IAEA INDC(NDS)-0658 and 0650). For Zn the quadrupole moment is from Stone's later table (INDC(NDS)-0833).", "lab_check": "For transition-metal guests' own nuclei, the method missed its check against 28 measured couplings: HSE06's median error in a coupling's size was 39%, with 8 within 30%. DD-PBE0's was 39%, r²SCAN's 51% and PBEsol's 48%. Even the 16 d³ and d⁵ ions of V to Fe, which have little orbital moment, were all too small in size in HSE06, by 30 to 57%. The 5 d⁷ and d⁸ ions of Co, Ni and Cu, whose orbital term is left out, were all too large, by 15 to 216%. For nuclei other than transition-metal guests' own, the method passed its check against 73 measured couplings of 45 centres: HSE06's median error in a coupling's size was 7%, with 65 within 30%. DD-PBE0's was 7%, r²SCAN's 10% and PBEsol's 19%. HSE06's median error in 16 measured quadrupole couplings' sizes was 8%, and 58 of 71 centres had the point group of their source's model. Signs weren't checked, and many of the measured values were read from abstracts or from others' tables. Another 8 measured centres have no finished calculation.", "known_error": "In tests in HSE06 on a few centres, the largest coupling of the atom with the most spin changed by up to 7% in a cell twice as large (5 centres, in SiC, AlN, Si₃N₄ and HfO₂), by up to 3% with a higher cutoff and finer grids (9 centres), and by under 1% when relaxed further (10). In the first two of those tests, weaker couplings changed by up to 11% and 6%. All of those were at the Γ point. For five more centres in smaller cells of InGaZnO₄, In₂O₃ and ZnO, three of them at a mean-value point, the higher cutoff and finer grids changed none by over 4%. In narrower gaps the spin reaches further, and the errors are larger: for Se⁺ in Si, in PBEsol, 512 sites on a mesh changed the nearest Si's coupling by about 20%, and a weaker one by over a factor of two. Each PAW file was tested on a few small radicals or free ions, against all-electron X2C in PySCF in the same functional, with the coupling's operator by our own code. Each isotope below has VASP's error in a for the worst test with s-like spin, and for the worst with pure p or d spin, whose a comes from polarisation alone, where there was such a test. Those errors are percentages of the all-electron HSE06 value, and a positive one lies on the side away from zero. With p or d spin, much of r²SCAN's and PBEsol's difference from HSE06 in a is this error in the core's treatment, so b and the atoms' spins compare the functionals more fairly. The field gradients weren't tested in that way. Quadrupole couplings of B, Zn, Ga, Ge and In may be somewhat off. Searching 47 defects again, with three times the random moves, found a state that was over 0.1 eV lower at 5 of their 154 stable charges (3%), all in oxides.", "definitions": "Couplings are for H = S·A·I, with the state's whole spin S, and include the sign of the isotope's magnetic moment. The isotropic part a is the contact term. The axial part b is half of the dipolar principal value of largest size, so an axial tensor has a + 2b along its axis and a − b across it. At g = 2, 28.0 MHz splits a line by 1 mT. Vzz is the electric field gradient's principal value of largest size, and η is |Vxx − Vyy|/|Vzz|. In the methods other than HSE06, b and Vzz are from the principal values whose axes lie nearest to HSE06's. An atom's spin is the net spin, in electrons, of all the space that is nearer to it than to any other atom, so a vacancy's is shared among its neighbours. The parts by angular momentum are those within its PAW sphere, which misses much of a diffuse orbital and can take in some of a neighbour's. Places are in Å from the defect's middle. They and the axes are in the Cartesian frame of the primitive cell below. A small v is a vacancy.", "notes": ["In PBEsol on the mesh a level is partly filled, or a filled one lies above an empty one, so there the state isn't a gapped ground state at this spin.", "Spin lies in the d shell of Cr. Except in high-spin d⁵ and octahedral d³, the missing orbital term can change its couplings by up to a factor of three, or even their sign."], "structure_in_HSE06": {"in_words": "One Cr lies on a 4-fold site of Zn, with 4 O at 1.88 to 1.92 Å.", "atoms_as_element_x_y_z_spin": ["Cr 0.00 0.00 0.00 2.78", "O 0.00 1.81 -0.52 0.03", "O 0.00 0.03 1.89 0.03", "O 1.65 -0.82 -0.51 0.05", "O -1.65 -0.82 -0.51 0.05"]}, "spin_on_all_atoms_by_element": {"HSE06": {"Cr": 2.78, "O": 0.18, "Zn": 0.04}, "DD-PBE0": {"Cr": 2.77, "O": 0.18, "Zn": 0.04}, "r²SCAN": {"Cr": 2.73, "O": 0.21, "Zn": 0.07}, "PBEsol": {"Cr": 2.58, "O": 0.27, "Zn": 0.16}, "PBEsol on the mesh": {"Cr": 2.52, "O": 0.29, "Zn": 0.19}}, "isotopes": {"⁵³Cr": {"I": "3/2", "γ/2π_MHz/T": -2.411, "Q_barn": -0.15, "natural_abundance_percent": 9.501, "tests_on_radicals": {"with pure d spin": {"all_electron_a_in_HSE06_MHz": 62.9, "VASP's_error_percent": {"HSE06": 1, "r²SCAN": 27, "PBEsol": 7}}}}, "¹⁷O": {"I": "5/2", "γ/2π_MHz/T": -5.774, "Q_barn": -0.0256, "natural_abundance_percent": 0.038, "tests_on_radicals": {"with s-like spin": {"all_electron_a_in_HSE06_MHz": -275, "VASP's_error_percent": {"HSE06": 3, "r²SCAN": 15, "PBEsol": 6}}, "with pure p spin": {"all_electron_a_in_HSE06_MHz": -58.8, "VASP's_error_percent": {"HSE06": 5, "r²SCAN": 69, "PBEsol": 19}}, "VASP's_error_in_b_in_HSE06_percent": 2}}, "⁶⁷Zn": {"I": "5/2", "γ/2π_MHz/T": 2.669, "Q_barn": 0.122, "natural_abundance_percent": 4.1, "tests_on_radicals": {"with s-like spin": {"all_electron_a_in_HSE06_MHz": 577, "VASP's_error_percent": {"HSE06": -2, "r²SCAN": -1, "PBEsol": 0}}, "VASP's_error_in_b_in_HSE06_percent": 3}}}, "about_the_shells": "No symmetry was imposed on the runs. The approximate point group has those of the crystal's operations that keep the nearby atoms within 0.07 Å (0.2 Å in a flexible network, if its bonds match), and the main spins and their couplings within 15%, in HSE06 or on a mesh if one was run. Spins and tensors are averaged over it, since the supercell and its k-point often have less symmetry than the defect. Where they split like nuclei by more than that, the group found is too low. A shell is the nuclei of one element that lie about as far from the defect's middle and whose principal values match within about 5% of the largest, by symmetry or by chance. Its values are their mean, and its place, neighbours and axis are those of one of them. Only the defect's own atoms, those with the most spin and the most strongly coupled are given, and none that lies nearly as close to the defect's image in the next cell. The values are for one frozen structure, whose spin can be gathered on fewer atoms than ESR finds. A real centre that hops or tunnels between like distortions shows their average, and one on another of the host's sites may differ.", "approximate_point_group": "Cs", "shells": [{"nucleus": "⁵³Cr", "count": 1, "role": "the defect's own and the one with the most spin in HSE06", "place_Å": "0.00 0.00 0.00", "neighbours": "4 O at 1.88 to 1.92 Å", "spin_on_each_atom": {"HSE06": 2.782, "DD-PBE0": 2.774, "r²SCAN": 2.728, "PBEsol": 2.576, "PBEsol on the mesh": 2.518}, "spin_in_its_sphere_in_HSE06": {"s": 0.026, "p": 0.029, "d": 2.72}, "isotropic_a_MHz": {"HSE06": 27.4, "DD-PBE0": 27.3, "r²SCAN": 23.9, "PBEsol": 22.1, "PBEsol on the mesh": 21.0}, "core's_part_of_a_in_HSE06_MHz": 52.0, "axial_b_MHz": {"HSE06": 4.41, "DD-PBE0": 4.41, "r²SCAN": 3.64, "PBEsol": 3.46, "PBEsol on the mesh": 2.95}, "principal_values_in_HSE06_MHz": [36.2, 23.1, 22.8], "axis_of_b_in_HSE06": "0.00 -0.60 0.80", "quadrupole_coupling_eQVzz/h_MHz": {"HSE06": -26.6, "DD-PBE0": -26.6, "r²SCAN": -22.7, "PBEsol": -20.7, "PBEsol on the mesh": -18.2}, "η_in_HSE06": 0.6}, {"nucleus": "¹⁷O", "count": 2, "place_Å": "1.65 -0.82 -0.51", "from_the_nearest_atom_with_the_most_spin_Å": 1.91, "neighbours": "1 Cr at 1.91 Å and 3 Zn at 1.99 to 2.04 Å", "spin_on_each_atom": {"HSE06": 0.052, "DD-PBE0": 0.053, "r²SCAN": 0.055, "PBEsol": 0.046, "PBEsol on the mesh": 0.044}, "spin_in_its_sphere_in_HSE06": {"s": 0.003, "p": 0.021}, "isotropic_a_MHz": {"HSE06": -8.87, "DD-PBE0": -8.93, "r²SCAN": -11.9, "PBEsol": -9.69, "PBEsol on the mesh": -8.61}, "core's_part_of_a_in_HSE06_MHz": 1.35, "axial_b_MHz": {"HSE06": -2.51, "DD-PBE0": -2.51, "r²SCAN": -2.43, "PBEsol": -1.51, "PBEsol on the mesh": -1.41}, "principal_values_in_HSE06_MHz": [-13.9, -8.61, -4.1], "quadrupole_coupling_eQVzz/h_MHz": {"HSE06": 1.15, "DD-PBE0": 1.16, "r²SCAN": 1.13, "PBEsol": 0.55, "PBEsol on the mesh": 0.45}, "η_in_HSE06": 0.82}, {"nucleus": "¹⁷O", "count": 1, "place_Å": "0.00 0.03 1.89", "from_the_nearest_atom_with_the_most_spin_Å": 1.89, "neighbours": "1 Cr at 1.89 Å and 3 Zn at 2.04 Å", "spin_on_each_atom": {"HSE06": 0.031, "DD-PBE0": 0.032, "r²SCAN": 0.037, "PBEsol": 0.031, "PBEsol on the mesh": 0.031}, "spin_in_its_sphere_in_HSE06": {"s": -0.001, "p": 0.003}, "isotropic_a_MHz": {"HSE06": 2.22, "DD-PBE0": 2.12, "r²SCAN": -0.78, "PBEsol": 0.2, "PBEsol on the mesh": -1.02}, "core's_part_of_a_in_HSE06_MHz": 0.43, "axial_b_MHz": {"HSE06": 2.99, "DD-PBE0": 2.97, "r²SCAN": 2.79, "PBEsol": 2.96, "PBEsol on the mesh": 3.07}, "principal_values_in_HSE06_MHz": [8.21, -1.63, 0.07], "axis_of_b_in_HSE06": "0.00 -0.12 0.99", "quadrupole_coupling_eQVzz/h_MHz": {"HSE06": -1.56, "DD-PBE0": -1.54, "r²SCAN": -1.51, "PBEsol": -1.62, "PBEsol on the mesh": -1.75}, "η_in_HSE06": 0.2}, {"nucleus": "¹⁷O", "count": 1, "place_Å": "0.00 1.81 -0.52", "from_the_nearest_atom_with_the_most_spin_Å": 1.88, "neighbours": "1 Cr at 1.88 Å and 3 Zn at 2.03 to 2.05 Å", "spin_on_each_atom": {"HSE06": 0.034, "DD-PBE0": 0.035, "r²SCAN": 0.041, "PBEsol": 0.031, "PBEsol on the mesh": 0.031}, "spin_in_its_sphere_in_HSE06": {"s": -0.001, "p": 0.005}, "isotropic_a_MHz": {"HSE06": 1.83, "DD-PBE0": 1.73, "r²SCAN": -1.33, "PBEsol": 0.24, "PBEsol on the mesh": -1.38}, "core's_part_of_a_in_HSE06_MHz": 0.56, "axial_b_MHz": {"HSE06": 3.12, "DD-PBE0": 3.09, "r²SCAN": 2.92, "PBEsol": 2.98, "PBEsol on the mesh": 3.06}, "principal_values_in_HSE06_MHz": [8.06, -2.42, -0.15], "axis_of_b_in_HSE06": "0.00 0.90 -0.43", "quadrupole_coupling_eQVzz/h_MHz": {"HSE06": -1.5, "DD-PBE0": -1.49, "r²SCAN": -1.46, "PBEsol": -1.59, "PBEsol on the mesh": -1.71}, "η_in_HSE06": 0.15}, {"nucleus": "⁶⁷Zn", "count": 2, "place_Å": "3.32 0.08 0.09", "from_the_nearest_atom_with_the_most_spin_Å": 3.32, "neighbours": "4 O at 1.95 to 1.99 Å", "spin_on_each_atom": {"HSE06": 0.007, "DD-PBE0": 0.007, "r²SCAN": 0.009, "PBEsol": 0.012, "PBEsol on the mesh": 0.011}, "spin_in_its_sphere_in_HSE06": {"s": 0.002, "p": 0.002, "d": 0.002}, "isotropic_a_MHz": {"HSE06": 3.03, "DD-PBE0": 3.18, "r²SCAN": 4.85, "PBEsol": 7.62, "PBEsol on the mesh": 6.38}, "axial_b_MHz": {"HSE06": 0.22, "DD-PBE0": 0.23, "r²SCAN": 0.23, "PBEsol": 0.21, "PBEsol on the mesh": 0.2}, "principal_values_in_HSE06_MHz": [3.48, 2.96, 2.66], "axis_of_b_in_HSE06": "0.86 0.44 0.28", "quadrupole_coupling_eQVzz/h_MHz": {"HSE06": 7.13, "DD-PBE0": 7.13, "r²SCAN": 7.08, "PBEsol": 7.95, "PBEsol on the mesh": 8.31}, "η_in_HSE06": 0.51}, {"nucleus": "⁶⁷Zn", "count": 2, "place_Å": "-1.64 2.85 0.07", "from_the_nearest_atom_with_the_most_spin_Å": 3.29, "neighbours": "4 O at 1.95 to 2.03 Å", "spin_on_each_atom": {"HSE06": 0.004, "DD-PBE0": 0.004, "r²SCAN": 0.006, "PBEsol": 0.007, "PBEsol on the mesh": 0.008}, "spin_in_its_sphere_in_HSE06": {"s": 0.002, "p": 0.002, "d": 0.001}, "isotropic_a_MHz": {"HSE06": 2.48, "DD-PBE0": 2.59, "r²SCAN": 3.72, "PBEsol": 5.45, "PBEsol on the mesh": 5.58}, "axial_b_MHz": {"HSE06": 0.2, "DD-PBE0": 0.2, "r²SCAN": 0.2, "PBEsol": 0.18, "PBEsol on the mesh": 0.18}, "principal_values_in_HSE06_MHz": [2.87, 2.33, 2.24], "axis_of_b_in_HSE06": "0.69 -0.69 -0.22", "quadrupole_coupling_eQVzz/h_MHz": {"HSE06": 8.77, "DD-PBE0": 8.77, "r²SCAN": 8.66, "PBEsol": 9.65, "PBEsol on the mesh": 9.94}, "η_in_HSE06": 0.21}, {"nucleus": "⁶⁷Zn", "count": 3, "place_Å": "0.00 1.92 2.66", "from_the_nearest_atom_with_the_most_spin_Å": 3.28, "neighbours": "4 O at 1.96 to 2.04 Å", "spin_on_each_atom": {"HSE06": 0.003, "DD-PBE0": 0.003, "r²SCAN": 0.004, "PBEsol": 0.006, "PBEsol on the mesh": 0.007}, "spin_in_its_sphere_in_HSE06": {"s": 0.002, "p": 0.001}, "isotropic_a_MHz": {"HSE06": 2.2, "DD-PBE0": 2.3, "r²SCAN": 3.39, "PBEsol": 5.07, "PBEsol on the mesh": 5.29}, "axial_b_MHz": {"HSE06": 0.18, "DD-PBE0": 0.19, "r²SCAN": 0.19, "PBEsol": 0.18, "PBEsol on the mesh": 0.18}, "principal_values_in_HSE06_MHz": [2.57, 2.03, 2.0], "axis_of_b_in_HSE06": "0.00 0.80 0.59", "quadrupole_coupling_eQVzz/h_MHz": {"HSE06": 8.92, "DD-PBE0": 8.94, "r²SCAN": 8.82, "PBEsol": 9.74, "PBEsol on the mesh": 10.0}, "η_in_HSE06": 0.28}, {"nucleus": "⁶⁷Zn", "count": 1, "place_Å": "0.00 1.93 -2.57", "from_the_nearest_atom_with_the_most_spin_Å": 3.21, "neighbours": "4 O at 1.95 to 2.05 Å", "spin_on_each_atom": {"HSE06": 0.002, "DD-PBE0": 0.002, "r²SCAN": 0.002, "PBEsol": 0.004, "PBEsol on the mesh": 0.005}, "spin_in_its_sphere_in_HSE06": {"s": 0.001, "p": 0.001}, "isotropic_a_MHz": {"HSE06": 1.41, "DD-PBE0": 1.46, "r²SCAN": 1.97, "PBEsol": 3.12, "PBEsol on the mesh": 3.63}, "axial_b_MHz": {"HSE06": 0.18, "DD-PBE0": 0.18, "r²SCAN": 0.18, "PBEsol": 0.18, "PBEsol on the mesh": 0.18}, "principal_values_in_HSE06_MHz": [1.77, 1.24, 1.21], "axis_of_b_in_HSE06": "0.00 -0.46 0.89", "quadrupole_coupling_eQVzz/h_MHz": {"HSE06": 12.8, "DD-PBE0": 12.8, "r²SCAN": 12.7, "PBEsol": 13.4, "PBEsol on the mesh": 13.7}, "η_in_HSE06": 0.16}], "agreement_between_methods": {"about": "Each is against HSE06. The overlap is 1 − Σ|s − s′|/Σ(|s| + |s′|) over all atoms, and is 1 where their spins are the same. The counts and the mean are over the shells above that have a principal value of 5 MHz or more in HSE06, and the mean is of the changes' sizes, in the principal value whose axis lies nearest to that of HSE06's largest. DD-PBE0 has nearly HSE06's share of exact exchange in this host, so their agreement is little test.", "DD-PBE0": {"overlap_of_the_atoms'_spins": 1.0, "shells_with_the_same_sign_of_a": "4 of 4", "same_strongest_shell": true, "mean_change_in_the_largest_principal_value_percent": 1}, "r²SCAN": {"overlap_of_the_atoms'_spins": 0.98, "shells_with_the_same_sign_of_a": "2 of 4", "same_strongest_shell": true, "mean_change_in_the_largest_principal_value_percent": 30}, "PBEsol": {"overlap_of_the_atoms'_spins": 0.93, "shells_with_the_same_sign_of_a": "4 of 4", "same_strongest_shell": true, "mean_change_in_the_largest_principal_value_percent": 19}}, "host_crystal": {"space_group": "P6_3mc", "primitive_cell_Å": ["3.2354 0.0000 0.0000", "-1.6177 2.8020 0.0000", "0.0000 0.0000 5.2115"], "supercell_matrix": [[2, 4, -1], [1, -3, -1], [-4, -3, -1]], "nearest_image_Å": 12.4}, "run_times": ["a rough start in PBEsol or PBEsol+U, an HSE06 relaxation, and the couplings in HSE06 and then in the three other methods, and in PBEsol on a mesh, in VASP (140 atoms): 17,777 s on 32 vCPUs (Intel Xeon)."]}